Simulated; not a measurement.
{"material": "amorphous Si₈₉Mg₁₁ oxide", "nominal_atomic_percent": {"Mg": 3.81, "O": 65.4, "Si": 30.8}, "how_its_cells_were_made": "The learned potential PET-MAD-S 1.6 cooled 6 melts of about 101 atoms (starting temperature 4300 to 4500 K) at 95 to 99 K/ps, with its pressure corrected to DFT's, to 45% of their starting temperature, and then to 300 K in a few ps. VASP, in r²SCAN+rVV10 without spin, then relaxed each glass's atoms and volume at 0 K. Springs kept the hot anions from pairing. So fast a quench leaves more disorder than a real glass has, and the composition may really crystallise or unmix.", "cell": "Number 3 of 6. One cell's values scatter about the glass's.", "atoms_in_the_cell": {"Mg": 4, "O": 66, "Si": 31}, "structure": {"method": "A learned potential's quench, last relaxed in r²SCAN+rVV10 by our DFT code.", "cubic_cell_side_angstrom": 11.359, "positions_angstrom": {"Mg": [[6.56, 2.84, 1.17], [6.85, 2.16, 4.0], [4.61, 11.35, 0.74], [4.91, 8.85, 11.36]], "O": [[5.48, 3.54, 9.09], [1.31, 2.86, 11.02], [10.28, 10.09, 9.04], [9.35, 5.37, 0.83], [2.79, 11.22, 8.49], [9.45, 5.75, 3.47], [8.02, 2.34, 5.7], [1.01, 5.34, 10.16], [7.94, 3.43, 8.16], [6.17, 5.68, 4.17], [7.29, 3.73, 2.83], [6.91, 1.46, 9.74], [10.8, 5.79, 5.64], [2.86, 3.3, 2.7], [4.67, 6.9, 6.26], [11.19, 1.54, 9.32], [0.08, 9.9, 5.41], [4.99, 2.45, 4.07], [4.69, 6.99, 0.16], [1.42, 1.59, 7.12], [4.65, 9.67, 1.77], [0.51, 3.79, 8.1], [3.68, 4.65, 7.45], [2.37, 9.79, 4.13], [8.74, 11.26, 10.8], [10.05, 4.13, 10.03], [7.47, 0.43, 3.68], [9.08, 9.7, 4.27], [10.48, 7.76, 10.11], [3.71, 5.4, 4.75], [1.32, 9.34, 9.69], [0.92, 7.62, 4.38], [10.07, 0.73, 4.81], [6.94, 9.26, 2.94], [9.61, 7.87, 1.82], [8.07, 1.65, 1.26], [4.83, 7.82, 3.7], [10.68, 1.23, 0.58], [8.36, 4.89, 5.9], [1.9, 6.24, 6.39], [5.94, 3.7, 6.53], [8.4, 6.18, 9.84], [7.58, 10.41, 8.74], [3.29, 4.68, 11.3], [1.1, 4.75, 1.43], [0.13, 9.53, 2.79], [7.39, 6.41, 2.06], [8.83, 8.16, 8.07], [3.22, 0.19, 5.88], [3.22, 5.93, 2.22], [9.17, 10.59, 1.91], [4.9, 10.36, 4.29], [6.16, 10.58, 11.02], [4.83, 1.81, 1.48], [1.55, 0.32, 10.84], [3.16, 0.75, 3.22], [4.01, 2.03, 7.53], [9.2, 10.49, 6.74], [10.5, 6.01, 8.29], [3.62, 10.19, 10.76], [10.11, 3.41, 4.62], [1.27, 5.08, 3.98], [7.53, 3.83, 10.76], [10.22, 2.12, 6.99], [10.94, 9.69, 0.29], [5.43, 4.8, 1.53]], "Si": [[8.02, 10.41, 3.27], [9.65, 4.97, 4.87], [10.34, 9.31, 1.72], [4.0, 2.14, 2.89], [4.75, 3.45, 7.63], [7.55, 3.67, 6.6], [11.23, 4.84, 9.13], [0.91, 6.19, 5.09], [1.69, 4.41, 11.32], [8.82, 4.89, 10.75], [9.51, 7.05, 9.02], [11.13, 9.23, 10.11], [7.27, 11.24, 10.11], [8.96, 9.79, 8.16], [0.47, 1.51, 10.82], [5.31, 9.27, 3.15], [4.9, 6.54, 4.65], [4.17, 5.71, 0.89], [2.35, 10.59, 9.92], [9.0, 6.38, 2.06], [0.9, 9.21, 4.18], [3.42, 11.01, 4.38], [2.17, 4.76, 2.67], [9.96, 10.54, 5.33], [6.56, 5.15, 2.69], [2.88, 0.9, 7.26], [0.18, 2.23, 7.91], [6.98, 3.02, 9.42], [9.67, 2.12, 5.49], [3.44, 5.78, 6.33], [9.17, 0.66, 0.79]]}}, "density": {"method": "The volume that VASP's r²SCAN+rVV10 gave after the learned potential's quench.", "known_error": "It was 4% from the measured density (root mean square) in 45 oxide glasses and dense films.", "g_per_cm3": 2.29}, "thermal_conductivity": {"method": "Calculated by the harmonic theory of Allen and Feldman, in r²SCAN+rVV10 without spin, by our plane-wave PAW DFT code. That relaxed the cell's atoms again at its volume, to 0.003 eV/Å, and found its force constants by perturbation theory, at 500 eV and Γ. They were interpolated to 4×4×4 wavevectors, with the long-ranged forces of the Born charges. A mode's diffusivity sums its couplings to the others by the heat flux, and we gave that sum's delta function a Gaussian's standard deviation of 1.5 meV, which is four spacings of the lower half of the modes. The modes have Bose–Einstein statistics, and the structure is frozen at every temperature. Anharmonicity, the long free paths of sound waves, any electrons' heat and a film's interfaces are left out.", "known_error": "It usually reads low, and it failed its check on films. For about 55 bulk oxide glasses at room temperature, it gave a median 0.8 of the measured value, and 0.65 to 1.1 for eight in ten. About a quarter of those were measured as diffusivities, which we multiplied by our own heat capacities. For 19 oxide and nitride films the median was 0.8 too, but that range was 0.5 to 1.6, and it predicted the changes between one laboratory's films no better than assuming none. In–Zn and In–Ga–Zn oxides read 0.45 to 0.75, and no oxide of Hf or Zr could be checked. Other temperatures are nearly unchecked, and the cold values can be much lower still, as Si₃N₄'s was at 100 K.", "at_300_k_w_per_m_k": 0.966, "along_x_y_and_z_at_300_k_w_per_m_k": [0.994, 1.04, 0.861], "by_temperature_w_per_m_k": {"100 K": 0.482, "150 K": 0.673, "200 K": 0.804, "250 K": 0.897, "300 K": 0.966, "400 K": 1.06, "500 K": 1.12, "600 K": 1.16}}, "dielectric_response": {"method": "Perturbation theory in r²SCAN+rVV10 by our DFT code, on a shifted 2×2×2 mesh, with the ions' part from the harmonic modes at Γ. One soft mode can dominate that part in a cell.", "known_error": "These weren't themselves checked against measurements. In 356 oxide cells both constants were a median 2% above those of a method in VASP, whose static constant erred by about 25% against measured oxides. That one was 1.6 to 1.8 times too high for five of nine films with much La or Zr, and only 0.4 to 0.6 of the four highest measured constants, those of Nb₂O₅, SrTa₂O₆, LaLuO₃ and a bismuth borate.", "electronic_dielectric_constant": 2.2, "static_dielectric_constant": 4.21, "mean_born_charges_e": {"Mg": 1.99, "O": -1.61, "Si": 3.16}}, "run_times": ["r²SCAN+rVV10 relaxation, perturbation theory with a field and Allen–Feldman sums in our DFT code (101 atoms): 448 s on 16 vCPUs (AMD EPYC)."]}